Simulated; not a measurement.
{"formula": "Ca2CuZn3Al4", "space_group": "P-4m2", "property": "optical response and colour of a metal", "method": {"name": "r²SCAN", "program": "dft", "known_error": "In our tests on 21 metals, its reflectance near 633 nm missed the measured one by 4 percentage points in the median, but by 19 to 28 in copper, TiN and AuAl₂, and in an earlier test by 38 in VN."}, "notes": ["The spectrum is that of independent particles, without local fields or spin–orbit coupling. The free electrons' damping isn't calculated, but taken as 0.1 eV. The transitions between bands are smeared by 0.1 eV, and their lifetimes, which would smooth peaks and dips, are left out.", "A reflectance is a flat surface's at normal incidence, and the colour is that of its mirror reflection in daylight. They and ε are means over polarisations. The film is free-standing and has that mean ε, and the sunlight is AM1.5G. The sphere is far smaller than the wavelength, and a value for a range is a mean over photon energy. The dip is the lowest clear local minimum from 390 to 750 nm, and its place is only rough.", "The lowest plasmon is taken as the first energy at which ε₁ rises through zero with an ε₂ under 2, or under 5 if that zero is sharp. The strongest peak of energy loss can lie far higher. Over 8 eV ε₁ often grazes zero, so the plasmon can be many eV wide, and another zero could have counted. Its energy hasn't been tested against measurement."], "structure": {"cell": {"a": 4.174, "c": 10.834}, "sites": [["Ca", "2g", 0, 0.5, 0.2434], ["Cu", "1a", 0, 0, 0], ["Zn", "1b", 0.5, 0.5, 0], ["Zn", "2g", 0, 0.5, 0.6421], ["Al", "1c", 0.5, 0.5, 0.5], ["Al", "1d", 0, 0, 0.5], ["Al", "2g", 0, 0.5, 0.8749]], "relaxed_in": "r²SCAN", "starting_structure": "a calculated one from the Alexandria database"}, "values": {"unscreened_plasma_energy_of_free_electrons_eV": 6.1, "least_unscreened_plasma_energy_over_polarisations_eV": 5.81, "polarisation_of_plasmon_and_onset": "none, as they are those of the mean ε", "lowest_plasmon_eV": 13.15, "interband_onset_eV": null, "reflectance_percent": {"450 nm": 55, "550 nm": 54, "633 nm": 51, "650 nm": 53}, "permittivity_at_633_nm": {"ε1": -2.1, "ε2": 15}, "dip_in_reflectance": {"wavelength_nm": 610, "reflectance_percent": 50}, "interband_ε2": {"0.5 eV": 49, "0.75 eV": 29, "1 eV": 16, "1.25 eV": 14, "1.5 eV": 14, "2 eV": 15, "3 eV": 15, "5 eV": 5.0}, "plasmonic_quality_−ε1/ε2_at_633_nm": 0.14, "colour_CIELAB": {"L*": 78, "a*": -2, "b*": -2, "C*": 3}, "sunlight_absorbed_by_an_opaque_piece_percent": 34, "daylight_through_a_10_nm_film_percent": 26, "width_of_hyperbolic_range_eV": 0.0, "absorption_of_a_small_sphere_in_water_um2_per_um3": {"400 to 700 nm": 17, "700 to 1350 nm": 6.2}, "mean_interband_ε2_from_800_to_2500_nm": 22}, "ground_state": {"method": "r²SCAN", "program": "dft", "energy_above_hull_meV_per_atom": 62, "magnetic_order": "none"}, "notes_on_the_results": {"notes": ["The free electrons' plasma energy is 6.10 eV (6.2 across c and 5.8 along c). With the transitions between bands, the lowest plasmon lies at 13.15 eV, where the mean ε₁ rises through zero and ε₂, with the free electrons' part, is 0.35.", "Up to 8 eV, the mean ε₂ of the transitions between bands has a local peak of 18 at 2.2 eV. It is already over 1 at 0.3 eV, the lowest energy that is looked at, so no onset is given. A clear window, in which it stays under 1 just above the plasmon, is looked for only where the plasmon lies under 5 eV.", "At 633 nm, by axis, ε is −2.3 + 18i across c and −1.8 + 8.1i along c. Depending on the polarisation, it reflects 55% across c and 44% along c, a contrast of 11 points.", "Between 0.5 and 5 eV, a small sphere of it in water absorbs with its most prominent peak at 1.91 eV, where its cross-section for each volume is 16 μm² per μm³ and ε is −2.8 + 7.9i for the polarisation that absorbs most. By 5 eV that cross-section has risen further, to 98. The sphere's plasmon needs ε₁ near −3.5 and a small ε₂.", "From 2.05 eV to 2.61 eV, ε₁ is negative for one polarisation and positive for another. But to count as hyperbolic it has to be larger in size than ε₂ in both, and no such range is 0.05 eV wide. Within that stretch it comes nearest at 2.21 eV, where ε is −4.1 + 21i across c and 2.1 + 12i along c."]}, "run_times": {"this_property": ["r²SCAN single point with independent-particle optics (10 atoms, 324 k-points, 162-point k-mesh for the optics, 112 bands, k·p interpolation between the k-points): 96 s on 4 vCPUs (Intel Xeon)."]}}